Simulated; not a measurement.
{"series": "Decomposition of Pt(L)4 in the gas", "what_changes": "the ligand L", "about": "These values are gathered from the members' own records, and the series may have further members that aren't given here. A pair of members is compared in the methods that have both. The methods disagree on it if two put it in opposite orders, each by more than any stated margin, and it's otherwise too close to tell if one is within that margin. Signs are counted likewise. A percentage is null where the mean size is within the margin. Agreement between methods doesn't show that they're right.", "quantities": [{"quantity": "log10 of the forward rate per second of the first step of decomposition, or of a ceiling on it, at 300 °C", "methods_and_checks": ["Single points in Gaussian bases in the DFT code, on PBE0-D3(BJ) structures, for the single steps that a search with the learned potential OrbMol-v2 found likeliest. Saddles have transition-state theory's rates, and bonds that break without one a ceiling, from rejoining at every collision. The rates are for 10 Pa of the vapour in 100 Pa of N2, and are forward ones alone, so less is lost where the products rejoin. Surfaces, chains and routes of several steps aren't counted, and can be far faster. Against 5 measured rates of silanes' and aluminium alkyls' eliminations at high pressure, the rates were off by a mean factor of 18.1 in ωB97M-V, 19.8 in PBE0-D3(BJ) and 86.0 in r²SCAN-D4. As free-energy barriers, in ωB97M-V, 8 differences between them of over 0.2 eV (0.68 on average) were 29% off, and 100% had the right sign. So ωB97M-V missed our pass mark (tenfold, with differences under 50% off and 85% right in sign). No transition metal's rate was checked, nor the slowing at low pressure."], "members": [{"member": "Pt(PF3)4", "note": "In ωB97M-V at 300 °C the fastest is Pt(PF3)4 → Pt(PF3)3 + PF3, which has only a ceiling. It's for single molecules, with no oligomer counted.", "ωB97M-V": 6.7, "PBE0-D3(BJ)": 6.6, "r²SCAN-D4": 6.5, "ωB97M(2)": 6.6, "CCSD(T)": 6.7}, {"member": "PtF4", "note": "In ωB97M-V at 300 °C the fastest is PtF4 → PtF3 + F, which has only a ceiling. It's for single molecules, with no oligomer counted. Its own record has doubts.", "ωB97M-V": -9.5, "PBE0-D3(BJ)": -11.0, "r²SCAN-D4": -15.0, "ωB97M(2)": -10.1, "CCSD(T)": -9.5}], "agreement": {"margin": 0.5, "all methods": {"on_each_member's_sign": {"agree": 2, "disagree": 0}, "on_each_pair's_order": {"agree": 1, "disagree": 0}}, "PBE0-D3(BJ) against ωB97M-V": {"on_each_member's_sign": {"agree": 2, "disagree": 0}, "on_each_pair's_order": {"agree": 1, "disagree": 0}, "mean_difference": -0.8, "mean_absolute_difference_as_percent_of_the_mean_size": 9.9, "mean_absolute_difference_in_changes_between_members_as_percent_of_their_mean_size": 8.6}, "r²SCAN-D4 against ωB97M-V": {"on_each_member's_sign": {"agree": 2, "disagree": 0}, "on_each_pair's_order": {"agree": 1, "disagree": 0}, "mean_difference": -2.85, "mean_absolute_difference_as_percent_of_the_mean_size": 35.2, "mean_absolute_difference_in_changes_between_members_as_percent_of_their_mean_size": 32.7}, "ωB97M(2) against ωB97M-V": {"on_each_member's_sign": {"agree": 2, "disagree": 0}, "on_each_pair's_order": {"agree": 1, "disagree": 0}, "mean_difference": -0.35, "mean_absolute_difference_as_percent_of_the_mean_size": 4.3, "mean_absolute_difference_in_changes_between_members_as_percent_of_their_mean_size": 3.1}, "CCSD(T) against ωB97M-V": {"on_each_member's_sign": {"agree": 2, "disagree": 0}, "on_each_pair's_order": {"agree": 1, "disagree": 0}, "mean_difference": 0.0, "mean_absolute_difference_as_percent_of_the_mean_size": 0.0, "mean_absolute_difference_in_changes_between_members_as_percent_of_their_mean_size": 0.0}}}]}